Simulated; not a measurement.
{"formula": "MnCu4Au", "space_group": "Cmmm", "property": "magnetic ground state among collinear orders", "method": {"name": "r²SCAN", "program": "dft", "known_error": "On metals of V to Ni other than oxides and halides in our tests, it told rightly whether a magnet has a net moment or is an antiferromagnet in 82 of 96, made strong magnets' net moments 14% too large on average, and gave moments to 13 of 22 that have no magnetic order. Its competing phases and elements may have used any of our builds. Put on one zero, their energies agreed within 0.13 meV per atom in nine of ten, but about one magnetic run in fifty ended in another state."}, "notes": ["The moments are spins alone, and a site's is that within a sphere whose radius is about 0.4 of its atom's shortest bond.", "The values with spin–orbit coupling rest on a further run, with no atom moved and the spins started along c. All the others leave it out.", "Plain r²SCAN's moments in the antiferromagnetic metals that we tested were about right where the measured ones are large, but 1 to 2 μB too high where those are about 2 μB or less. Plain r²SCAN also gives moments, small or large, to many metals that have no magnetic order."], "caution": "Some of these results are doubtful; see the notes after them.", "values": {"magnetic_order": "antiferromagnetic", "kind_of_order_is_decided_in_this_method": true, "net_moment_μB_per_formula_unit": 0.0, "site_moments_μB": {"Mn": [4.07, -4.07]}, "with_spin_orbit": {"sizes_of_spin_moments_μB": {"Mn": 4.06}}, "without_it_on_the_same_k_points": {"sizes_of_spin_moments_μB": {"Mn": 4.06}}, "list_of_orders": [{"order": "the ground state's order (spins opposed in half of the Mn–Mn pairs at 3.79 Å and all at 5.78 Å)", "energy_meV_per_magnetic_atom": -29}, {"order": "spins opposed in half of the Mn–Mn pairs at 3.79 Å and half at 5.78 Å", "energy_meV_per_magnetic_atom": -23}, {"order": "spins opposed in half of the Mn–Mn pairs at 3.79 Å and none at 5.78 Å", "energy_meV_per_magnetic_atom": -3.4}, {"order": "parallel spins", "energy_meV_per_magnetic_atom": 0}, {"order": "spins opposed in all of the Mn–Mn pairs at 3.79 Å and half at 5.78 Å", "energy_meV_per_magnetic_atom": 76}]}, "structure": {"cell": {"a": 3.77, "b": 10.951, "c": 3.806}, "sites": [["Mn", "2a", 0, 0, 0], ["Cu", "4i", 0, 0.3253, 0], ["Cu", "4j", 0, 0.175, 0.5], ["Au", "2c", 0.5, 0, 0.5]], "relaxed_in": "r²SCAN", "starting_structure": "a calculated one from the Alexandria database"}, "ground_state": {"method": "r²SCAN", "program": "dft", "energy_above_hull_meV_per_atom": 48}, "notes_on_the_results": {"notes": ["By their coarse meshes of k-points, the list's energies can be several meV off.", "Spins are parallel out to 3.77 Å, and opposed in all of the Mn–Mn pairs at 3.81 Å and in all at 5.36 Å.", "This is the lowest state found from six collinear starts. The list's distances and energies, per Mn, are from rougher runs with fewer k-points, on the structure relaxed from parallel spins. With the two compared states relaxed and with the full k-points, this state lies 44 meV per Mn below parallel spins. The list leaves out further states, from +30 up."]}}